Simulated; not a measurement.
{"formula": "Co3InSnS2", "space_group": "R-3m", "property": "point defect", "of": {"defect": "Br on S's site"}, "method": {"name": "HSE06 supercell at one k-point, with the atoms held where r²SCAN left them after a search in PBEsol, and corrected for its size", "program": "VASP 6.6.1, with our DFT code for the band gap and the permittivities, and pydefect 0.10.1 for the correction", "known_error": "Twenty donors' levels were 0.13 eV from measured ones on average, but the eight deeper than 0.1 eV were 0.3 off and the worst 1.2."}, "notes": ["Charges from +1 to −1 were calculated, in a supercell of 56 atoms whose images lie 10.5 Å apart. There, at one mean-value k-point, away from Γ, VASP relaxed nine defect structures with PBEsol, and then, with r²SCAN, the best at each charge that the defect held. A relaxation stops, often at its first step in the second functional, once it is predicted to gain under 4 meV more in the first or 8 meV in the second, and that gain is counted. One that runs out of steps may have up to 50 meV left. The size correction (after Kumagai and Oba) uses a static permittivity of 51 to 52 by axis.", "The remaining notes are on the crystal's structure and ground state.", "r²SCAN puts the magnetic metals Cr, Fe and Co too low in energy beside many of their compounds, so this crystal's energy above the hull may be too high."], "caution": "Some of these results are doubtful; see the notes after them.", "structure": {"cell": {"a": 5.252, "c": 13.528}, "sites": [["Co", "9d", 0.5, 0, 0.5], ["In", "3a", 0, 0, 0], ["Sn", "3b", 0, 0, 0.5], ["S", "6c", 0, 0, 0.279]], "relaxed_in": "r²SCAN", "starting_structure": "a calculated one from the Materials Project"}, "values": {"stable_charges": null, "transition_levels": null}, "ground_state": {"method": "r²SCAN", "program": "our DFT code", "energy_above_hull_meV_per_atom": 34, "magnetic_order": "none"}, "notes_on_the_results": {"notes": ["VASP then ran HSE06 on two of the defect's structures and on the perfect cell, with the atoms held. Those are the states that were stable in r²SCAN or might become so, and the hybrid hasn't tested any other charge. The valence-band top is the perfect cell's highest level, moved by r²SCAN's step from its k-point to the true top, and the gap of 0.7 eV is HSE06's by our DFT code. These values leave out spin–orbit coupling, which hardly changes the ground state's gap.", "Its levels in HSE06 aren't settled, since not every run finished soundly.", "Counting from the valence-band top, the study from r²SCAN's energies, in the same gap, has (+1/0) shallow, about 0.01 eV from the conduction-band bottom by a hydrogen-like model.", "These further numbers aren't settled. HSE06 has only a state at a charge of +1, and so no level.", "The remaining notes are on the crystal's structure and ground state.", "In r²SCAN, a gap as narrow as this crystal's is often half the real one, or less."]}, "run_times": {"this_property": ["Our DFT code, r²SCAN single point (7 atoms, 108 k-points): 7 s on 4 vCPUs (AMD EPYC).", "Our DFT code, HSE06 single point with band energies, 2 runs (7 atoms, 5×5×5 k-mesh): 35 s (bands at 3 k-points) and 49 s (bands at 5 k-points) on 16 vCPUs (AMD EPYC).", "Our DFT code, HSE06 single point (7 atoms, 5×5×5 k-mesh): 21 s on 16 vCPUs (AMD EPYC).", "Our DFT code, r²SCAN single point with band energies (7 atoms, 6×6×6 k-mesh, bands at 4 k-points): 7 s on 4 vCPUs (AMD EPYC).", "Our DFT code, r²SCAN DFPT Γ-point phonons, permittivity and Born charges with their ground state (7 atoms, 7×7×7 k-mesh, further k-points of its own for the field's response): 45 s on 16 vCPUs (AMD EPYC).", "pydefect, finite-size charge corrections, 9 runs: 2 to 3 s each on 4 vCPUs, summing to 20 s.", "Its runs, timed or not, include those on the perfect crystal, and the semilocal search for the defect's structures."]}}